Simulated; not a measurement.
{"series": "Ions by the loss of SiH3 from P(SiH3)ₙ, in the gas", "what_changes": "the number of SiH3 ligands, n", "about": "These values are gathered from the members' own records, and the series may have further members that aren't given here. A pair of members is compared in the methods that have both. The methods disagree on it if two put it in opposite orders, each by more than any stated margin, and it's otherwise too close to tell if one is within that margin. Signs are counted likewise. A percentage is null where the mean size is within the margin. Agreement between methods doesn't show that they're right.", "quantities": [{"quantity": "the threshold at 0 K of dissociative attachment, with the electron on what is lost, in eV", "methods_and_checks": ["A threshold is the least energy that an electron has to bring for the parts at rest, with no barrier or resonance calculated, and a negative one means that the step gives out energy. Single points in PySCF, in a triple-zeta basis with diffuse functions (quadruple zeta for CCSD(T)), on ωB97X-D3(BJ) structures, with a shared spin–orbit shift and, unless the value is vertical, zero-point energy. A member may never have been made. Each ion has the lowest form that any start reached. Other isomers weren't searched for, and may lie lower. Thresholds of attachment aren't checked against measurements."], "members": [{"member": "e⁻ + P(SiH3) → P + SiH3⁻", "ωB97M-V": 1.27, "PBE0-D3(BJ)": 1.38, "r²SCAN-D4": 1.35, "B2GP-PLYP-D3(BJ)": 1.35, "CCSD(T)": 1.16}, {"member": "e⁻ + P(SiH3)2 → P(SiH3) + SiH3⁻", "ωB97M-V": 1.51, "PBE0-D3(BJ)": 1.58, "r²SCAN-D4": 1.55, "B2GP-PLYP-D3(BJ)": 1.64, "CCSD(T)": 1.48}, {"member": "e⁻ + P(SiH3)3 → P(SiH3)2 + SiH3⁻", "ωB97M-V": 1.74, "PBE0-D3(BJ)": 1.77, "r²SCAN-D4": 1.66, "B2GP-PLYP-D3(BJ)": 1.89, "CCSD(T)": 1.76}], "agreement": {"margin": 0.05, "all methods": {"on_each_member's_sign": {"agree": 3, "disagree": 0}, "on_each_pair's_order": {"agree": 3, "disagree": 0}}, "PBE0-D3(BJ) against ωB97M-V": {"on_each_member's_sign": {"agree": 3, "disagree": 0}, "on_each_pair's_order": {"agree": 3, "disagree": 0}, "mean_difference": 0.07, "mean_absolute_difference_as_percent_of_the_mean_size": 4.6, "mean_absolute_difference_in_changes_between_members_as_percent_of_their_mean_size": 17.0}, "r²SCAN-D4 against ωB97M-V": {"on_each_member's_sign": {"agree": 3, "disagree": 0}, "on_each_pair's_order": {"agree": 3, "disagree": 0}, "mean_difference": 0.0133, "mean_absolute_difference_as_percent_of_the_mean_size": 4.4, "mean_absolute_difference_in_changes_between_members_as_percent_of_their_mean_size": 34.0}, "B2GP-PLYP-D3(BJ) against ωB97M-V": {"on_each_member's_sign": {"agree": 3, "disagree": 0}, "on_each_pair's_order": {"agree": 3, "disagree": 0}, "mean_difference": 0.12, "mean_absolute_difference_as_percent_of_the_mean_size": 8.0, "mean_absolute_difference_in_changes_between_members_as_percent_of_their_mean_size": 14.9}, "CCSD(T) against ωB97M-V": {"on_each_member's_sign": {"agree": 3, "disagree": 0}, "on_each_pair's_order": {"agree": 3, "disagree": 0}, "mean_difference": -0.04, "mean_absolute_difference_as_percent_of_the_mean_size": 3.5, "mean_absolute_difference_in_changes_between_members_as_percent_of_their_mean_size": 27.7}}}, {"quantity": "the threshold at 0 K of dissociative ionisation, in eV", "methods_and_checks": ["A threshold is the least energy that an electron has to bring for the parts at rest, with no barrier or resonance calculated, and a negative one means that the step gives out energy. Single points in PySCF, in a triple-zeta basis with diffuse functions (quadruple zeta for CCSD(T)), on ωB97X-D3(BJ) structures, with a shared spin–orbit shift and, unless the value is vertical, zero-point energy. A member may never have been made. Each ion has the lowest form that any start reached. Other isomers weren't searched for, and may lie lower. The check that follows covers only the members that are marked as within it. On 16 measured thresholds of dissociative ionisation (of halomethanes, three hydrides and three carbonyls), ωB97M-V is off by a mean of 0.25 eV (2.1%), which passes the limit of 3% that was set beforehand, as do its trends."], "members": [{"member": "e⁻ + P(SiH3) → P⁺ + SiH3 + 2 e⁻", "ωB97M-V": 12.97, "PBE0-D3(BJ)": 13.21, "r²SCAN-D4": 13.24, "B2GP-PLYP-D3(BJ)": 12.94, "CCSD(T)": 13.02}, {"member": "e⁻ + P(SiH3)2 → P(SiH3)⁺ (rearranged) + SiH3 + 2 e⁻", "note": "P(SiH3)⁺ has 1 stretched or broken Si–H bond (2.60 Å) and 1 new P–H contact at a bonding distance (1.42 Å). So this value isn't comparable with an intact ion's.", "ωB97M-V": 10.85, "PBE0-D3(BJ)": 10.93, "r²SCAN-D4": 10.9, "B2GP-PLYP-D3(BJ)": 10.86, "CCSD(T)": 10.94}, {"member": "e⁻ + P(SiH3)3 → P(SiH3)2⁺ (rearranged) + SiH3 + 2 e⁻", "note": "P(SiH3)2⁺ has 1 stretched or broken Si–H bond (2.75 Å) and 1 new P–H contact at a bonding distance (1.41 Å). So this value isn't comparable with an intact ion's.", "ωB97M-V": 10.52, "PBE0-D3(BJ)": 10.49, "r²SCAN-D4": 10.41, "B2GP-PLYP-D3(BJ)": 10.44, "CCSD(T)": 10.51}], "agreement": {"margin": 0.05, "all methods": {"on_each_member's_sign": {"agree": 3, "disagree": 0}, "on_each_pair's_order": {"agree": 3, "disagree": 0}}, "PBE0-D3(BJ) against ωB97M-V": {"on_each_member's_sign": {"agree": 3, "disagree": 0}, "on_each_pair's_order": {"agree": 3, "disagree": 0}, "mean_difference": 0.0967, "mean_absolute_difference_as_percent_of_the_mean_size": 1.0, "mean_absolute_difference_in_changes_between_members_as_percent_of_their_mean_size": 11.0}, "r²SCAN-D4 against ωB97M-V": {"on_each_member's_sign": {"agree": 3, "disagree": 0}, "on_each_pair's_order": {"agree": 3, "disagree": 0}, "mean_difference": 0.07, "mean_absolute_difference_as_percent_of_the_mean_size": 1.3, "mean_absolute_difference_in_changes_between_members_as_percent_of_their_mean_size": 15.5}, "B2GP-PLYP-D3(BJ) against ωB97M-V": {"on_each_member's_sign": {"agree": 3, "disagree": 0}, "on_each_pair's_order": {"agree": 3, "disagree": 0}, "mean_difference": -0.0333, "mean_absolute_difference_as_percent_of_the_mean_size": 0.3, "mean_absolute_difference_in_changes_between_members_as_percent_of_their_mean_size": 3.7}, "CCSD(T) against ωB97M-V": {"on_each_member's_sign": {"agree": 3, "disagree": 0}, "on_each_pair's_order": {"agree": 3, "disagree": 0}, "mean_difference": 0.0433, "mean_absolute_difference_as_percent_of_the_mean_size": 0.4, "mean_absolute_difference_in_changes_between_members_as_percent_of_their_mean_size": 4.1}}}, {"quantity": "the threshold at 0 K of dissociative attachment, with the electron on what remains, in eV", "methods_and_checks": ["A threshold is the least energy that an electron has to bring for the parts at rest, with no barrier or resonance calculated, and a negative one means that the step gives out energy. Single points in PySCF, in a triple-zeta basis with diffuse functions (quadruple zeta for CCSD(T)), on ωB97X-D3(BJ) structures, with a shared spin–orbit shift and, unless the value is vertical, zero-point energy. A member may never have been made. Each ion has the lowest form that any start reached. Other isomers weren't searched for, and may lie lower. Thresholds of attachment aren't checked against measurements."], "members": [{"member": "e⁻ + P(SiH3) → P⁻ + SiH3", "ωB97M-V": 1.94, "PBE0-D3(BJ)": 1.93, "r²SCAN-D4": 1.85, "B2GP-PLYP-D3(BJ)": 1.93, "CCSD(T)": 1.86}, {"member": "e⁻ + P(SiH3)2 → P(SiH3)⁻ + SiH3", "ωB97M-V": 1.3, "PBE0-D3(BJ)": 1.29, "r²SCAN-D4": 1.16, "B2GP-PLYP-D3(BJ)": 1.33, "CCSD(T)": 1.23}, {"member": "e⁻ + P(SiH3)3 → P(SiH3)2⁻ + SiH3", "ωB97M-V": 0.85, "PBE0-D3(BJ)": 0.81, "r²SCAN-D4": 0.64, "B2GP-PLYP-D3(BJ)": 0.88, "CCSD(T)": 0.76}], "agreement": {"margin": 0.05, "all methods": {"on_each_member's_sign": {"agree": 3, "disagree": 0}, "on_each_pair's_order": {"agree": 3, "disagree": 0}}, "PBE0-D3(BJ) against ωB97M-V": {"on_each_member's_sign": {"agree": 3, "disagree": 0}, "on_each_pair's_order": {"agree": 3, "disagree": 0}, "mean_difference": -0.02, "mean_absolute_difference_as_percent_of_the_mean_size": 1.5, "mean_absolute_difference_in_changes_between_members_as_percent_of_their_mean_size": 2.8}, "r²SCAN-D4 against ωB97M-V": {"on_each_member's_sign": {"agree": 3, "disagree": 0}, "on_each_pair's_order": {"agree": 3, "disagree": 0}, "mean_difference": -0.147, "mean_absolute_difference_as_percent_of_the_mean_size": 10.8, "mean_absolute_difference_in_changes_between_members_as_percent_of_their_mean_size": 11.0}, "B2GP-PLYP-D3(BJ) against ωB97M-V": {"on_each_member's_sign": {"agree": 3, "disagree": 0}, "on_each_pair's_order": {"agree": 3, "disagree": 0}, "mean_difference": 0.0167, "mean_absolute_difference_as_percent_of_the_mean_size": 1.7, "mean_absolute_difference_in_changes_between_members_as_percent_of_their_mean_size": 3.7}, "CCSD(T) against ωB97M-V": {"on_each_member's_sign": {"agree": 3, "disagree": 0}, "on_each_pair's_order": {"agree": 3, "disagree": 0}, "mean_difference": -0.08, "mean_absolute_difference_as_percent_of_the_mean_size": 5.9, "mean_absolute_difference_in_changes_between_members_as_percent_of_their_mean_size": 1.8}}}]}